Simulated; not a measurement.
{"series": "Scattering at the faces of W (bcc), with one adsorbed W in the cell", "what_changes": "the face", "about": "These values are gathered from the members' own records, and the series may have further members that aren't given here. A pair of members is compared in the methods that have both. The methods disagree on it if two put it in opposite orders, each by more than any stated margin, and it's otherwise too close to tell if one is within that margin. Signs are counted likewise. A percentage is null where the mean size is within the margin. Agreement between methods doesn't show that they're right.", "quantities": [{"quantity": "the defect's cross-section, in Å²", "methods_and_checks": ["Plane-wave PAW DFT in the DFT code gave the probabilities with which the face reflects each Bloch state at the Fermi level of a half-infinite crystal into each other one. Boltzmann's equation then gave what that costs a current along the face, with the crystal's own band velocities and one mean free path for all states. Nothing is fitted. Structures were relaxed in r²SCAN (with rVV10 under a sheet), in cells about 1 nm wide, but for steps and ordered layers. A learned potential first relaxed any defects and roughness, and annealed or melted any cover that was laid at random, which may have ordered. All methods share those structures. Faces and their endings were chosen by their geometry, and not by their energies. drift_lost is 0 for a face that keeps every electron's velocity along it, and 1 for a diffuse one, and it passes 1 where electrons are turned back. One minus it is the specularity that gives a thick film the same resistivity under Fuchs' boundary condition on this crystal's own Fermi surface. That isn't the one that the free-electron formula would fit, nor the share that keeps its wavevector. The added resistivity times the thickness is for one such face on a film that is much thicker than the mean free path, and doesn't depend on that path. Both are means over the current's directions in the face, unless one is named. A point defect's cross-section is the rise in drift_lost over the flat bare face's, times the area for each defect. The atoms are frozen. Left out are roughness on scales beyond the cell, any conduction by surface states or by a covering layer itself, collisions while an electron lingers at the face, and a thin film's own quantised bands. This method missed its lab check. The main method differed from 14 measured rises in resistivity of thin single-crystal films, of 6 elemental metals, by a factor of 1.8 on average (all too low), with a guessed roughness or cover and the other face diffuse. In the one magnet it was over fourfold too low. It differed from 12 measured effects of covering or roughening a face by a factor of 2.0 on average, and on differences between one metal's covers did hardly better than predicting none. Nearly all of those measurements are from one laboratory. No compound has a firm check. Earlier calculations of scattering at faces missed too. For adsorbates in eight small cells, a cutoff of 570 eV, a thicker slab and a denser self-consistent mesh each moved drift_lost by at most 1.5%, four times the summed k-points by at most 3% (but one bare face's by 7%), and a deeper and finer relaxation by at most 6%. Cells 1.5 times as wide moved it by at most 3% for four rough faces and by +13% for an oxidised one, and raised four lone adsorbates' cross-sections by 0 to 23%. A smearing of 0.2 eV can itself change a face's reflections. Quantum wave packets, in tight-binding models fitted to DFT, were run on wide unrelaxed films 4 to 10 nm thick, with a lifetime of 15 fs. Their rise over the bulk's resistivity was the following multiple of this model's for the same finite film: 1.07 to 1.4 for rough Cu(111) and Cu(100), 1.4 to 1.6 for rough Rh(111), 1.6 to 2.4 for rough Mo(100), 0.8 to 0.9 for flat Cu(111), 1.2 to 1.3 for flat Rh(111), and 1.6 to 1.9 for flat Mo(100). On flat Cu(100) they gave a rise of 2 to 4%, where this model gives under 0.5%."], "members": [{"member": "W(110)", "note": "It has one in each 114 Å².", "r²SCAN": 36.6, "PBEsol": 35.4, "LAK": 38.6, "PBEsol+SOC": 38.1}, {"member": "W(100)", "note": "It has one in each 161 Å². In this cell the flat bare face is reconstructed, with its outermost atoms 0.27 Å rms off the crystal's period. It may differ in another cell or when warm.", "r²SCAN": 41.1, "PBEsol": 34.8, "LAK": 50.6, "PBEsol+SOC": 35.6}], "agreement": {"margin": 1.5, "all methods": {"on_each_member's_sign": {"agree": 2, "disagree": 0}, "on_each_pair's_order": {"agree": 0, "disagree": 1}}, "PBEsol against r²SCAN": {"on_each_member's_sign": {"agree": 2, "disagree": 0}, "on_each_pair's_order": {"agree": 0, "disagree": 0, "too_close_to_tell": 1}, "mean_difference": -3.75, "mean_absolute_difference_as_percent_of_the_mean_size": 9.7, "mean_absolute_difference_in_changes_between_members_as_percent_of_their_mean_size": 113.3}, "LAK against r²SCAN": {"on_each_member's_sign": {"agree": 2, "disagree": 0}, "on_each_pair's_order": {"agree": 1, "disagree": 0}, "mean_difference": 5.75, "mean_absolute_difference_as_percent_of_the_mean_size": 14.8, "mean_absolute_difference_in_changes_between_members_as_percent_of_their_mean_size": 166.7}, "PBEsol+SOC against r²SCAN": {"on_each_member's_sign": {"agree": 2, "disagree": 0}, "on_each_pair's_order": {"agree": 0, "disagree": 1}, "mean_difference": -2.0, "mean_absolute_difference_as_percent_of_the_mean_size": 9.0, "mean_absolute_difference_in_changes_between_members_as_percent_of_their_mean_size": 155.6}}}, {"quantity": "the rise in resistivity times thickness for one defect on each nm², in µΩ cm nm", "methods_and_checks": ["Plane-wave PAW DFT in the DFT code gave the probabilities with which the face reflects each Bloch state at the Fermi level of a half-infinite crystal into each other one. Boltzmann's equation then gave what that costs a current along the face, with the crystal's own band velocities and one mean free path for all states. Nothing is fitted. Structures were relaxed in r²SCAN (with rVV10 under a sheet), in cells about 1 nm wide, but for steps and ordered layers. A learned potential first relaxed any defects and roughness, and annealed or melted any cover that was laid at random, which may have ordered. All methods share those structures. Faces and their endings were chosen by their geometry, and not by their energies. drift_lost is 0 for a face that keeps every electron's velocity along it, and 1 for a diffuse one, and it passes 1 where electrons are turned back. One minus it is the specularity that gives a thick film the same resistivity under Fuchs' boundary condition on this crystal's own Fermi surface. That isn't the one that the free-electron formula would fit, nor the share that keeps its wavevector. The added resistivity times the thickness is for one such face on a film that is much thicker than the mean free path, and doesn't depend on that path. Both are means over the current's directions in the face, unless one is named. A point defect's cross-section is the rise in drift_lost over the flat bare face's, times the area for each defect. The atoms are frozen. Left out are roughness on scales beyond the cell, any conduction by surface states or by a covering layer itself, collisions while an electron lingers at the face, and a thin film's own quantised bands. This method missed its lab check. The main method differed from 14 measured rises in resistivity of thin single-crystal films, of 6 elemental metals, by a factor of 1.8 on average (all too low), with a guessed roughness or cover and the other face diffuse. In the one magnet it was over fourfold too low. It differed from 12 measured effects of covering or roughening a face by a factor of 2.0 on average, and on differences between one metal's covers did hardly better than predicting none. Nearly all of those measurements are from one laboratory. No compound has a firm check. Earlier calculations of scattering at faces missed too. For adsorbates in eight small cells, a cutoff of 570 eV, a thicker slab and a denser self-consistent mesh each moved drift_lost by at most 1.5%, four times the summed k-points by at most 3% (but one bare face's by 7%), and a deeper and finer relaxation by at most 6%. Cells 1.5 times as wide moved it by at most 3% for four rough faces and by +13% for an oxidised one, and raised four lone adsorbates' cross-sections by 0 to 23%. A smearing of 0.2 eV can itself change a face's reflections. Quantum wave packets, in tight-binding models fitted to DFT, were run on wide unrelaxed films 4 to 10 nm thick, with a lifetime of 15 fs. Their rise over the bulk's resistivity was the following multiple of this model's for the same finite film: 1.07 to 1.4 for rough Cu(111) and Cu(100), 1.4 to 1.6 for rough Rh(111), 1.6 to 2.4 for rough Mo(100), 0.8 to 0.9 for flat Cu(111), 1.2 to 1.3 for flat Rh(111), and 1.6 to 1.9 for flat Mo(100). On flat Cu(100) they gave a rise of 2 to 4%, where this model gives under 0.5%."], "members": [{"member": "W(110)", "note": "It has one in each 114 Å².", "r²SCAN": 5.32, "PBEsol": 4.75, "LAK": 6.3, "PBEsol+SOC": 6.0}, {"member": "W(100)", "note": "It has one in each 161 Å². In this cell the flat bare face is reconstructed, with its outermost atoms 0.27 Å rms off the crystal's period. It may differ in another cell or when warm.", "r²SCAN": 8.0, "PBEsol": 6.02, "LAK": 11.6, "PBEsol+SOC": 7.2}], "agreement": {"margin": 0.2, "all methods": {"on_each_member's_sign": {"agree": 2, "disagree": 0}, "on_each_pair's_order": {"agree": 1, "disagree": 0}}, "PBEsol against r²SCAN": {"on_each_member's_sign": {"agree": 2, "disagree": 0}, "on_each_pair's_order": {"agree": 1, "disagree": 0}, "mean_difference": -1.28, "mean_absolute_difference_as_percent_of_the_mean_size": 19.1, "mean_absolute_difference_in_changes_between_members_as_percent_of_their_mean_size": 52.6}, "LAK against r²SCAN": {"on_each_member's_sign": {"agree": 2, "disagree": 0}, "on_each_pair's_order": {"agree": 1, "disagree": 0}, "mean_difference": 2.29, "mean_absolute_difference_as_percent_of_the_mean_size": 34.4, "mean_absolute_difference_in_changes_between_members_as_percent_of_their_mean_size": 97.8}, "PBEsol+SOC against r²SCAN": {"on_each_member's_sign": {"agree": 2, "disagree": 0}, "on_each_pair's_order": {"agree": 1, "disagree": 0}, "mean_difference": -0.06, "mean_absolute_difference_as_percent_of_the_mean_size": 11.1, "mean_absolute_difference_in_changes_between_members_as_percent_of_their_mean_size": 55.2}}}]}